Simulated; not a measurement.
{"formula": "Sc3AgGa12", "space_group": "P4/mmm", "property": "Bader charges", "method": {"name": "r²SCAN, with Bader's analysis of the density", "program": "our DFT code", "known_error": "In our tests on over 100 crystals, our DFT code's and VASP's mean charges of an element differed by 0.01 e in the median, and by about 0.3 e at most, in perchlorates, where our DFT code's match a calculation with all the electrons."}, "notes": ["Sites are numbered by element in the order of the structure's list, and are given only where an element's atoms differ by 0.05 e or more.", "A Bader charge is not an oxidation state: in a salt it's usually smaller, and in an alloy it also counts how the atoms share the space.", "Our own script averages the atoms' charges, and gives any maximum of the density on a bond between two like atoms of a non-metal or metalloid to those atoms.", "Electrons between the atoms, as in an electride, count as an atom's unless the density has a maximum there."], "structure": {"cell": {"a": 4.074, "c": 16.473}, "sites": [["Sc", "1a", 0, 0, 0], ["Sc", "2g", 0, 0, 0.2499], ["Ag", "1b", 0, 0, 0.5], ["Ga", "1c", 0.5, 0.5, 0], ["Ga", "1d", 0.5, 0.5, 0.5], ["Ga", "2h", 0.5, 0.5, 0.2432], ["Ga", "4i", 0, 0.5, 0.1248], ["Ga", "4i", 0, 0.5, 0.3775]], "relaxed_in": "r²SCAN", "starting_structure": "a calculated one from the Alexandria database"}, "values": {"mean_charges_e": {"Sc": 1.41, "Ag": -0.2, "Ga": -0.34}, "charges_of_unlike_sites_e": {"Ga1": -0.44, "Ga2": -0.08, "Ga3": -0.48, "Ga4": -0.48, "Ga5": -0.16}, "mean_basin_volumes_Å3": {"Sc": 11.4, "Ag": 17.9, "Ga": 18.4}}, "ground_state": {"method": "r²SCAN", "program": "our DFT code", "energy_above_hull_meV_per_atom": 57, "magnetic_order": "none"}, "run_times": {"this_property": ["Our DFT code, r²SCAN single point with Bader charges (16 atoms, 768 k-points): 24 s on 16 vCPUs (Intel Xeon)."]}}